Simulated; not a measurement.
{"formula": "Y6CAs2", "space_group": "P2_1/c", "property": "magnetic ground state among collinear orders", "method": {"name": "r²SCAN", "program": "dft", "known_error": "On metals with no moment on V to Ni or in an f shell in our tests, it told rightly whether a magnet has a net moment or is an antiferromagnet in 4 of 7, gave moments to 7 of 18 that have no magnetic order, and made weak magnets' moments several times too large. Its competing phases and elements may have used any of our builds. Put on one zero, their energies agreed within 0.13 meV per atom in nine of ten, but about one magnetic run in fifty ended in another state."}, "notes": ["The moments are spins alone, and a site's is that within a sphere whose radius is about 0.4 of its atom's shortest bond.", "A label such as Y2 counts that element's sites, in the structure's order.", "The polarisation is averaged over about 0.1 eV.", "r²SCAN can give a metal moments that are too large, or that the real one lacks, and can choose the wrong order."], "caution": "Some of these results are doubtful; see the notes after them.", "values": {"magnetic_order": "ferromagnetic", "kind_of_order_is_decided_in_this_method": false, "net_moment_μB_per_formula_unit": 1.92, "magnetisation_T": 0.1, "site_moments_μB": {"Y2": 0.12, "Y3": 0.11}, "spin_polarisation_at_fermi_level_percent": 45, "list_of_orders": [{"order": "parallel spins", "energy_meV_per_magnetic_atom": 0}, {"order": "no moments", "energy_meV_per_magnetic_atom": 49}]}, "structure": {"cell": {"a": 6.382, "b": 7.432, "c": 11.196, "beta": 122.43}, "sites": [["Y", "4e", 0.106, 0.0315, 0.2446], ["Y", "4e", 0.2017, 0.6988, 0.0562], ["Y", "4e", 0.3788, 0.171, 0.0549], ["C", "2a", 0, 0, 0], ["As", "4e", 0.321, 0.1201, 0.7548]], "relaxed_in": "r²SCAN", "starting_structure": "a calculated one from the Alexandria database"}, "ground_state": {"method": "r²SCAN", "program": "dft", "energy_above_hull_meV_per_atom": 24}, "notes_on_the_results": {"notes": ["A rougher run with slight opposed spins ended close enough in energy to parallel spins that those may not be the lowest, so the kind of order isn't decided.", "By their coarse meshes of k-points, the list's energies can be several meV off.", "This is the lowest state found from seven collinear starts. The list's distances and energies, per magnetic atom, are from rougher runs with fewer k-points, on the structure relaxed from parallel spins. With the two compared states relaxed and with the full k-points, the best other state lies 44 meV per magnetic atom higher. Most of the moment lies outside the spheres of the atoms that count as magnetic, so these energies aren't couplings between those atoms' spins. One rougher run, whose opposed spins are slight within the atomic spheres, ended 13.5 meV per magnetic atom above parallel spins, and isn't counted among the other states. So parallel spins may lead by less or not at all. The atoms that count as magnetic here are 2/3 of the Y."]}}